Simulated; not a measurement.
{"fragment": "Rh(cod)Cp", "formula": "RhC13H17", "covered_by": "O*, 14 in the cell, or 7.9 a nm²", "abbreviations": {"cod": "1,5-cyclooctadiene, C8H12", "Cp": "cyclopentadienyl, C5H5"}, "face": "Rh(211)", "about": "Part of a network of reactions for the thermal atomic layer deposition of Rh on itself. The slab was cut from the crystal at rev-vdW-DF2's lattice (a = 3.811 Å), and is 8.4 Å thick, with its lowest 50% of atoms held. It has (111) terraces three atoms wide, between (100) steps. In rev-vdW-DF2's tests of this slab with Cl, CO and an adatom, a finer k-mesh than the energies' moved an energy of adsorption by up to 0.02 eV (1.3%), a wider cell (where the site was the same) by 0.006 eV (0.4%), and more held layers by 0.03 eV (1.7%), where the percentages are of those energies' mean size. The clean slab has no moment in rev-vdW-DF2, but r²SCAN+rVV10 has a magnetic state that is 2 meV an atom lower, which isn't used.", "method": "Plane-wave PAW DFT in our DFT code. rev-vdW-DF2 made the structures and vibrations, from starts that learned potentials proposed, and r²SCAN+rVV10, optB88-vdW and RPBE are single points on those structures. optB88-vdW is close kin to rev-vdW-DF2, so their agreement shows little. RPBE has no dispersion, so it binds large fragments too weakly, to the slab and to each other. A star marks what is adsorbed. Energies are electronic, with no zero-point energy unless they say so. PET-MAD ran with D3 dispersion. The slab is Rh120, with its lowest 60 atoms held, in a cell of 1.78 nm² by 30 Å, with a dipole correction. Its k-mesh is 2×2 shifted for structures and 2×2 shifted for energies, which are extrapolated from a Gaussian smearing of 0.2 eV. Each energy had a search for lower electronic states. rev-vdW-DF2's also tested for a magnet, and the other methods have spin only where it found one. In a bond or a structure the slab's atoms are marked (s) and the layer's (l), and z is from the slab's highest atom under the layer alone. Atoms count as bonded within 1.22 times the sum of their covalent radii plus 0.1 Å, and hollows of different stacking aren't told apart. Wavenumbers are with the slab held still, so by the reduced mass the stretch of a bond to one of its atoms is too low, by up to about half where that atom is much the lighter. The layer is held still too, so the stretch of a heavy atom's bond to one of its light atoms can be several times too low. The layer's copies are spectators, and whatever the equation names is added to them. Every structure has that same count, which stay whole on the slab but are arranged anew, and its energy is taken against the layer alone, as its own search arranged it, which needn't be the lowest way. What is added can squeeze the spectators into the rest of a small cell, which can cost more than on a wide face at this coverage. Only a metal atom that is added, bare or in a complex, may bond to spectators, and not if one of its ligands is their like. Any other bond to one counts as another species, and so as another step. Whether such a layer would form, or last at a process's temperature, isn't tested here.", "the_layer_alone_in_rev-vdW-DF2": {"copies_by_their_bonds": {"O to 3 Rh": 13, "O to 2 Rh": 1}}, "known_errors": ["Against 9 binding energies of H, O and small molecules on Ru, Rh and Ir, derived from measurements, the mean absolute error was 0.33 eV (29% of the mean size) in rev-vdW-DF2, 0.49 (43%) in r²SCAN+rVV10, 0.33 (29%) in optB88-vdW and 0.29 (25%) in RPBE. In rev-vdW-DF2, all of them were too strong. RPBE's error is mostly that of NH₃ and two alkanes, which it binds too weakly or not at all. In rev-vdW-DF2, 7 differences between them of over 0.2 eV (0.61 on average) were 25% off, and 100% had the right sign. So rev-vdW-DF2 missed our pass mark (0.2 eV and 25%, with differences under 50% off and 85% right in sign). Trends between faces are barely tested. No measured case had a halogen, a precursor or a large ligand, or was on Mo or a compound.", "In all 26 whole reactions that were checked against tabulated enthalpies (of metal halides, carbonyls and RuO₄), all four methods put the way from the gaseous precursor to the film too far uphill, by a mean 1.6 to 1.9 eV a molecule (47% to 57% of the mean size). Their spread doesn't show this error, and how it's shared among the steps is unknown.", "That check is of clean faces. Among spectators only two values were checked, water's binding among O on Ru and CO's barrier to burning among O on Rh (with 0.44 of a layer, against the measured 0.5), and the mean absolute error was 0.18 eV (20% of the mean size) in rev-vdW-DF2, 0.33 (37%) in r²SCAN+rVV10, 0.18 (21%) in optB88-vdW and 0.27 (30%) in RPBE. These are too few for a pass.", "A lower arrangement may exist. A fragment that is no step's reactant has seldom had such a start.", "Of 161 random states and tops on covered faces, a search twice as long from another seed found one lower by over 0.1 eV for 29 (18%), by 1.12 eV at most, and only a higher one for 25. It found one for 1 of the 2 that had none.", "In 14 random cases with no spin in the narrower cells, VASP's r²SCAN+rVV10 gave the saddles' heights over their two ends within 0.008 eV of this program's on average (1.0% of their mean size), and 0.04 eV at worst."], "search": "The learned potential PET-MAD relaxed 112 starts, and then 80 changes to the lowest. The starts brought the free molecule down onto the layer or into a hole in it, or took its poses from the clean face, so a lower form may lie behind a barrier. Some were set aside, as two spectators came within bonding distance (1 start). Another learned potential relaxed the lowest again. DFT relaxed 5 of the proposed structures.", "reaction": "Rh(cod)Cp(g) → Rh(cod)(Cp)*", "its_energy_eV": {"covered": {"rev-vdW-DF2": -1.06, "optB88-vdW": -1.1, "signs": "differ, but only by RPBE's"}, "clean": {"rev-vdW-DF2": -3.16, "r²SCAN+rVV10": -3.76, "optB88-vdW": -3.07, "RPBE": 0.18}}, "rise_from_the_clean_face_eV": {"rev-vdW-DF2": 2.1, "r²SCAN+rVV10": 2.01, "optB88-vdW": 1.97, "signs": "agree"}, "entrance": "PET-MAD pressed the molecule through the layer onto the slab and lifted it off in several ways, and DFT relaxed only the highest point of the lowest one or two, with the height of its centre held and springs that keep its bonds from stretching far, which can raise it. A point whose layer then moved by over 0.8 Å is passed over, so the easiest way in may be lower. It lay 3.2 Å from the slab, and at -0.61 eV against the free molecule in rev-vdW-DF2. So no clear barrier over the gas was seen, but the potential may hide one further in.", "in_rev-vdW-DF2": {"bonded": "Rh to 5 Rh; C to 1 Rh (×5)", "bonded_on_the_clean_face": "Rh to 5 Rh; C to 1 Rh (×5)", "bonds_to_the_slab_Å": {"Rh1–Rh(s)": [2.63, 2.69, 2.77, 2.77, 2.78], "C2–Rh(s)": [2.14], "C22–Rh(s)": [2.05], "C24–Rh(s)": [2.28], "C26–Rh(s)": [2.13], "C30–Rh(s)": [2.26]}, "own_bonds_Å": {"Rh1–C4": 2.3, "C2–C4": 1.46, "C4–C6": 1.53, "C6–C9": 1.53, "Rh1–C12": 2.25, "C9–C12": 1.51, "Rh1–C14": 2.25, "C12–C14": 1.4, "C14–C16": 1.5, "C2–C19": 1.51, "C16–C19": 1.54, "C22–C24": 1.47, "C24–C26": 1.48, "Rh1–C28": 2.13, "C26–C28": 1.5, "C22–C30": 1.46, "C28–C30": 1.48}, "bader_charge_e": 0.2, "bader_charges_e": {"Rh1": 0.27, "C2": -0.1, "C4": -0.1, "C6": 0.05, "C9": 0.04, "C12": -0.08, "C14": -0.09, "C16": 0.04, "C19": 0.04, "C22": -0.07, "C24": -0.09, "C26": -0.09, "C28": -0.07, "C30": -0.09}, "work_function_eV": {"the_layer_alone": 5.82, "with_it": 4.89}, "wavenumbers_cm-1": "74 89 105 117 132 155 180 186 194 206 215 234 249 259 284 310 313 337 353 392 432 503 551 574 608 624 671 737 741 743 758 770 774 809 832 849 858 863 870 916 925 942 947 955 964 969 992 998 1011 1042 1047 1056 1086 1122 1154 1168 1184 1196 1213 1216 1228 1249 1269 1295 1298 1303 1309 1327 1336 1358 1373 1390 1428 1438 1458 1489 2890 2900 2903 2913 2935 2940 2954 2963 2974 2980 2994 2995 3006 3034 3038 3051 3074", "to_the_nearest_spectators_Å": ["H13–O(l) 2.24", "H18–O(l) 2.26", "H5–O(l) 2.30"], "structure_Å": "Rh1 0.00 0.00 0.74; C2 -2.40 1.24 1.94; H3 -3.50 1.15 1.98; C4 -1.71 0.00 2.28; H5 -2.36 -0.86 2.08; C6 -1.05 -0.17 3.65; H7 -0.89 -1.25 3.81; H8 -1.79 0.13 4.41; C9 0.28 0.56 3.87; H10 0.94 -0.05 4.51; H11 0.13 1.51 4.41; C12 0.97 0.88 2.56; H13 2.01 0.54 2.44; C14 0.55 1.93 1.76; H15 1.33 2.33 1.09; C16 -0.50 2.96 2.07; H17 -0.05 3.67 2.80; H18 -0.66 3.55 1.16; C19 -1.87 2.50 2.59; H20 -2.59 3.32 2.47; H21 -1.83 2.31 3.68; C22 -0.09 -4.07 1.26; H23 -0.33 -4.88 1.96; C24 1.27 -3.99 0.71; H25 1.92 -4.85 0.91; C26 1.79 -2.63 0.95; H27 2.75 -2.57 1.49; C28 0.67 -1.84 1.58; H29 0.95 -1.48 2.57; C30 -0.53 -2.71 1.57; H31 -1.28 -2.60 2.35; Rh(s) -0.16 1.31 -1.69; Rh(s) 0.35 -1.34 -1.66; Rh(s) 2.21 0.36 -0.91; Rh(s) -2.26 0.99 -0.18; Rh(s) -1.70 -1.87 -0.17; Rh(s) -1.33 -4.49 -0.31; Rh(s) 0.90 -4.03 -1.54; Rh(s) 2.67 -2.25 -0.95; O(l) 3.42 0.41 0.70; O(l) -0.66 5.31 -0.26; O(l) -3.56 -2.14 0.60"}, "doubts": ["Some of these results are doubtful; see the notes after them."], "notes_on_the_results": {"doubts": ["Rh(cod)(Cp)*, with the layer, moves an atom of the slab by about 0.81 Å, so it doesn't simply lie on the face as that was cut.", "Rh(cod)(Cp)* has a ring that lies on the surface, and holds its Rh by only one carbon, so it's well on the way to splitting.", "Rh(cod)(Cp)* on the clean face has a ring that lies on the slab, and holds its Rh by only one carbon, so it's well on the way to splitting."]}, "run_times": ["a search for a fragment's layers with the learned potential PET-MAD (160 atoms): 5,590 s on 16 vCPUs (Intel Xeon).", "anneals by molecular dynamics, and relaxations with a learned potential, and not DFT (134 atoms): 45 s on one shared H100.", "relaxations with a learned potential, and not DFT, 2 runs (134 to 165 atoms): 1 to 4 s each on one shared H100.", "rev-vdW-DF2 relaxation of a slab in our DFT code, 10 runs (134 to 165 atoms): 206 to 1,615 s each on 16 vCPUs (AMD EPYC, Intel Xeon).", "rev-vdW-DF2 single point on a slab in our DFT code, with a search for lower electronic states, 6 runs (134 to 165 atoms): 123 to 2,117 s each on 16 vCPUs (AMD EPYC, Intel Xeon).", "a search for a fragment's poses with the learned potential PET-MAD (151 atoms): 1,930 s on 16 vCPUs (Intel Xeon).", "a search for a fragment's poses among spectators with the learned potential PET-MAD (165 atoms): 2,946 s on 16 vCPUs (AMD EPYC).", "r²SCAN+rVV10 single point on a slab in our DFT code, with a search for lower electronic states, 3 runs (134 to 165 atoms): 464 to 679 s each on 16 vCPUs (AMD EPYC, Intel Xeon).", "optB88-vdW single point on a slab in our DFT code, with a search for lower electronic states, 3 runs (134 to 165 atoms): 192 to 237 s each on 16 vCPUs (AMD EPYC, Intel Xeon).", "RPBE single point on a slab in our DFT code, with a search for lower electronic states, 3 runs (134 to 165 atoms): 86 to 227 s each on 16 vCPUs (AMD EPYC, Intel Xeon).", "rev-vdW-DF2 force constants of an adsorbate by finite differences in our DFT code, 6 runs (165 atoms): 2,236 to 3,932 s each on 16 vCPUs (AMD EPYC, Intel Xeon).", "rev-vdW-DF2 relaxation with a molecule's height held in our DFT code, with the learned potential PET-MAD choosing the steps, 2 runs (165 atoms): 556 to 1,377 s each on 16 vCPUs (AMD EPYC)."]}